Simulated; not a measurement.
{"formula": "La4CoIn3", "space_group": "P4/mmm", "property": "optical response and colour of a metal", "method": {"name": "r²SCAN", "program": "dft", "known_error": "In our tests on 21 metals, its reflectance near 633 nm missed the measured one by 4 percentage points in the median, but by 19 to 28 in copper, TiN and AuAl₂, and in an earlier test by 38 in VN."}, "notes": ["The spectrum is that of independent particles, without local fields or spin–orbit coupling. The free electrons' damping isn't calculated, but taken as 0.1 eV. The transitions between bands are smeared by 0.1 eV, and their lifetimes, which would smooth peaks and dips, are left out.", "A reflectance is a flat surface's at normal incidence, and the colour is that of its mirror reflection in daylight. They and ε are means over polarisations. The film is free-standing and has that mean ε, and the sunlight is AM1.5G. The sphere is far smaller than the wavelength, and a value for a range is a mean over photon energy.", "These are the figures of the magnetic order that is given, and can change much with that order. The plasma energy and colour can be far off if the moments are false. r²SCAN misplaces the f levels of La, so the transitions from or to them are unreliable.", "The lowest plasmon is taken as the first energy at which ε₁ rises through zero with an ε₂ under 2, or under 5 if that zero is sharp. The strongest peak of energy loss can lie far higher. Over 8 eV ε₁ often grazes zero, so the plasmon can be many eV wide, and another zero could have counted. Its energy hasn't been tested against measurement.", "The remaining notes are on the crystal's structure and ground state.", "r²SCAN puts the magnetic metals Cr, Fe and Co too low in energy beside many of their compounds, so one that has been made can seem unstable, most of all where that element is among its competing phases.", "r²SCAN can give a metal moments that are too large, or that the real one lacks, and can choose the wrong order."], "structure": {"cell": {"a": 3.718, "c": 16.769}, "sites": [["La", "2g", 0, 0, 0.101], ["La", "2g", 0, 0, 0.3667], ["Co", "1c", 0.5, 0.5, 0], ["In", "1d", 0.5, 0.5, 0.5], ["In", "2h", 0.5, 0.5, 0.2344]], "relaxed_in": "r²SCAN", "starting_structure": "a guess, made by putting other elements into a known structure and scaling its cell"}, "values": {"unscreened_plasma_energy_of_free_electrons_eV": 3.32, "least_unscreened_plasma_energy_over_polarisations_eV": 2.7, "polarisation_of_plasmon_and_onset": "across c", "lowest_plasmon_eV": 11.41, "interband_onset_eV": null, "reflectance_percent": {"450 nm": 56, "550 nm": 60, "633 nm": 58, "650 nm": 57}, "permittivity_at_633_nm": {"ε1": -0.77, "ε2": 26}, "interband_ε2": {"0.5 eV": 53, "0.75 eV": 43, "1 eV": 29, "1.25 eV": 27, "1.5 eV": 27, "2 eV": 26, "3 eV": 12, "5 eV": 6.5}, "plasmonic_quality_−ε1/ε2_at_633_nm": 0.03, "colour_CIELAB": {"L*": 82, "a*": -2, "b*": 3, "C*": 4}, "sunlight_absorbed_by_an_opaque_piece_percent": 41, "daylight_through_a_10_nm_film_percent": 21, "width_of_hyperbolic_range_eV": 0.0, "absorption_of_a_small_sphere_in_water_um2_per_um3": {"400 to 700 nm": 16, "700 to 1350 nm": 5.1}, "mean_interband_ε2_from_800_to_2500_nm": 34}, "ground_state": {"method": "r²SCAN", "program": "dft", "energy_above_hull_meV_per_atom": 58, "magnetic_order": "ferromagnetic"}, "notes_on_the_results": {"notes": ["The free electrons' plasma energy is 3.32 eV (3.6 across c and 2.7 along c). The plasmon is given for light polarised across c, where the crystal conducts best. That polarisation's ε₁ first rises through zero at 0.87 eV, but with an ε₂ of 32 that is too damped to count as a plasmon. The lowest zero that is sharp, or has little loss, is the plasmon at 11.41 eV.", "For light polarised across c, the ε₂ of the transitions between bands is already over 1 at 0.3 eV, the lowest energy that is looked at, so no onset is given. A clear window, in which it stays under 1 just above the plasmon, is looked for only where the plasmon lies under 5 eV.", "The absorption of a small sphere of it in water has no strong, clear peak between 0.5 and 5 eV, but rises to 77 μm² per μm³ by 5 eV. The sphere's plasmon needs ε₁ near −3.5 and a small ε₂.", "From 0.88 eV to 1.37 eV, ε₁ is negative for one polarisation and positive for another, and that is the widest of several such stretches. But to count as hyperbolic it has to be larger in size than ε₂ in both, and no such range is 0.05 eV wide. Within that stretch it comes nearest at 1.02 eV, where ε is 4.4 + 30i across c and −4.4 + 30i along c."]}, "run_times": {"this_property": ["r²SCAN single point with independent-particle optics (8 atoms, 392 k-points, 171 bands, k·p interpolation between the k-points, spin-polarised): 4.4 min on 4 vCPUs (AMD EPYC)."]}}